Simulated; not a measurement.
{"formula": "ZnInGaO4", "space_group": "R3m", "property": "point defect", "of": {"defect": "interstitial Li"}, "method": {"name": "DD-RSH-CAM supercell at one k-point, with the atoms relaxed from where r²SCAN left them after a search in PBEsol, and corrected for its size, with r²SCAN's changes of energy in a larger supercell of 175 atoms", "program": "VASP 6.6.1, with our DFT code for the band gap and the permittivities, and pydefect 0.10.1 for the correction", "known_error": "This sort of defect wasn't checked systematically, but donors' levels deeper than 0.1 eV were 0.4 eV from measured ones on average, and anion vacancies' 0.2 eV; those tests had no larger supercell and no relaxation in the hybrid. This method failed a later check on impurities of many sorts, though it would have passed without the cases in Ge. It missed 6 of 24 measured levels, and we allowed at most a fifth. With each missed one put at a band edge, it was off by 19% of the gap on average, and a guess of mid-gap by 28%. That leaves out 82 more, which it hadn't settled or hadn't been run for. Of the 17 in hosts other than Ge it missed 3, and was off by 14%, against that guess's 25%."}, "notes": ["Charges from +1 to −1 were calculated, in a supercell of 63 atoms whose images lie 9.9 Å apart. There, at one mean-value k-point, away from Γ, VASP relaxed 20 defect structures with PBEsol, and then, with r²SCAN, the best at each charge that the defect held. A relaxation stops, often at its first step in the second functional, once it is predicted to gain under 4 meV more in the first or 8 meV in the second, and that gain is counted. One that runs out of steps may have up to 50 meV left. The size correction (after Kumagai and Oba) uses a static permittivity of 9.4 to 13.0 by axis.", "Only its likeliest places were calculated, so a lower one may have been missed. Only the nearest neighbours are listed, so longer bonds may be left out.", "The remaining notes are on the crystal's structure and ground state.", "The gap of an oxide of Zn, Cd, In or tetravalent Sn in r²SCAN is often half the real one."], "caution": "Some of these results are doubtful; see the notes after them.", "structure": {"cell": {"a": 3.311, "c": 25.764}, "sites": [["Zn", "3a", 0, 0, 0], ["In", "3a", 0, 0, 0.2157], ["Ga", "3a", 0, 0, 0.4316], ["O", "3a", 0, 0, 0.0977], ["O", "3a", 0, 0, 0.3553], ["O", "3a", 0, 0, 0.5074], ["O", "3a", 0, 0, 0.9235]], "relaxed_in": "r²SCAN", "starting_structure": "a calculated one from the Materials Project"}, "values": {"host_band_gap_eV": 4.47, "stable_charges": [1, 0], "transition_levels": [{"charges": "+1/0", "above_valence_band_eV": 4.44, "below_conduction_band_eV": 0.03, "kind": "shallow donor"}]}, "ground_state": {"method": "r²SCAN", "program": "our DFT code", "energy_above_hull_meV_per_atom": 22, "magnetic_order": "none"}, "notes_on_the_results": {"notes": ["VASP then relaxed the perfect cell and two of the defect's structures in DD-RSH-CAM, on the same lattice. The perfect cell's atoms moved by up to 0.02 Å, which gained 0.05 eV, and the defect's structures were given the same moves beforehand. The valence-band top is the perfect cell's highest level, moved by r²SCAN's step from its k-point to the true top. The gap of 4.47 eV is DD-RSH-CAM's by our DFT code on r²SCAN's structure, plus the 0.05 eV by which relaxing widened it at the cell's k-point. DD-RSH-CAM's share of exact exchange falls from 100% at short range to 24% at long range, which is the inverse of the crystal's electronic permittivity, and is half way between at 0.3 Å.", "With r²SCAN, VASP also relaxed the states that are stable or nearly so in a larger supercell, of 175 atoms whose images lie 12.8 Å apart, and corrected them likewise. That changed their energies by −0.07 eV at +1. DD-RSH-CAM wasn't run in that cell, and its energies at those charges are given the same changes.", "As the Fermi level rises through the gap, the defect's charge goes from +1 to 0. (+1/0) is shallow: no deeper state of its electron was found, and a hydrogen-like model with a calculated band mass of 0.23 free-electron masses binds it by roughly 0.029 eV. No negative state was found to be stable in the gap.", "Counting from the valence-band top, the study from r²SCAN's energies, in HSE06's gap of 3.0 eV, has (+1/0) shallow, about 0.029 eV from the conduction-band bottom by a hydrogen-like model.", "At a charge of +1, it has 3 O at 1.97 Å and 1 Zn at 2.39 Å.", "In DD-RSH-CAM some of the charge is in a band at a charge of 0, so that state is left out.", "The defect's own relaxation in DD-RSH-CAM gained 0.04 eV at +1.", "These further numbers aren't settled. A state at a charge of 0 isn't counted, since some of the charge is in a band. If it is counted, then by DD-RSH-CAM's own states, at +1 and 0, (+1/0) lies 0.34 eV inside the conduction band. The energy of so spread an electron depends on the cell. At its one k-point, the perfect crystal's lowest empty level lies 0.98 eV above the conduction-band bottom, and the electron gains up to 0.48 eV by exchange with itself.", "A shallow level's depth isn't the hybrid's own, since the model takes its mass and permittivity from the study in r²SCAN. In our tests on nine oxides of Zn, Cd or main-group metals, DD-RSH-CAM's gap was always wider than the measured one, by 0.7 eV on average. So this gap may be too wide, and levels may lie nearer one edge or both than is given.", "The functionals r²SCAN, HSE06 and DD-RSH-CAM agree that this defect can turn positive (a donor level), and that it is stable at a charge of +1 and 0. A level counts here however deep it is, and needn't dope the crystal. The one level that can be compared is (+1/0): r²SCAN, HSE06 and DD-RSH-CAM make it shallow by the same hydrogen-like model, and differ by under 1% of the gap. These results aren't independent: each hybrid starts from r²SCAN's structures and spins and tries no other charge, and r²SCAN takes HSE06's band edges.", "Across a series of dopants between the atoms in this crystal, r²SCAN, HSE06 and DD-RSH-CAM agree on the trend of the levels that all three give as values. Among 9 dopants, 10 pairs of those levels have the same charges and lie at least 5% of the gap apart in some functional, and all three put 10 of these pairs in the same order. That leaves out any level that one of them doesn't settle, on which they may agree less. On whether a dopant can turn positive, negative, both or neither anywhere in the gap, they agree for 8 of the 9 whose stable charges all three give."]}, "run_times": {"this_property": ["Our DFT code, r²SCAN DFPT permittivity and Born charges with their ground state (7 atoms, 256 k-points, further k-points of its own for the field's response): 12 s on 16 vCPUs (AMD EPYC).", "Our DFT code, RPA@r²SCAN dielectric matrix at one q-point with its ground state (7 atoms, 16 k-points, 732 empty bands, 150 eV screening cutoff): 9 s on 4 vCPUs (AMD EPYC).", "Our DFT code, DD-RSH-CAM single point (7 atoms, 121 k-points): 15 s on 16 vCPUs (AMD EPYC).", "Our DFT code, DD-RSH-CAM's screened stand-in single point with band energies (7 atoms, 121 k-points, bands at 3 k-points): 36 s on 16 vCPUs (AMD EPYC).", "Our DFT code, r²SCAN single point (7 atoms, 121 k-points): 4 s on 4 vCPUs (AMD EPYC).", "Our DFT code, HSE06 single point with band energies (7 atoms, 121 k-points, bands at 3 k-points): 31 s on 16 vCPUs (AMD EPYC).", "Our DFT code, r²SCAN single point with band energies (7 atoms, 432 k-points, bands at 4 k-points): 5 s on 4 vCPUs (AMD EPYC).", "Our DFT code, r²SCAN DFPT Γ-point phonons, permittivity and Born charges with their ground state (7 atoms, 256 k-points, further k-points of its own for the field's response): 15 s on 16 vCPUs (AMD EPYC).", "pydefect, finite-size charge corrections, 22 runs: 2 to 3 s each on 4 vCPUs (AMD EPYC), summing to 62 s.", "Its runs, timed or not, include those on the perfect crystal, and the semilocal search for the defect's structures."]}}